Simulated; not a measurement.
{"formula": "Sc3Ru3SiAs2", "space_group": "P-62m", "property": "optical response and colour of a metal", "method": {"name": "r²SCAN", "program": "dft", "known_error": "In our tests on 21 metals, its reflectance near 633 nm missed the measured one by 4 percentage points in the median, but by 19 to 28 in copper, TiN and AuAl₂, and in an earlier test by 38 in VN."}, "notes": ["The spectrum is that of independent particles, without local fields or spin–orbit coupling. The free electrons' damping isn't calculated, but taken as 0.1 eV. The transitions between bands are smeared by 0.1 eV, and their lifetimes, which would smooth peaks and dips, are left out.", "A reflectance is a flat surface's at normal incidence, and the colour is that of its mirror reflection in daylight. They and ε are means over polarisations. The film is free-standing and has that mean ε, and the sunlight is AM1.5G. The sphere is far smaller than the wavelength, and a value for a range is a mean over photon energy. The dip is the lowest clear local minimum from 390 to 750 nm, and its place is only rough.", "The lowest plasmon is taken as the first energy at which ε₁ rises through zero with an ε₂ under 2, or under 5 if that zero is sharp. The strongest peak of energy loss can lie far higher. Over 8 eV ε₁ often grazes zero, so the plasmon can be many eV wide, and another zero could have counted. Its energy hasn't been tested against measurement."], "caution": "Some of these results are doubtful; see the notes after them.", "structure": {"cell": {"a": 6.746, "c": 3.615}, "sites": [["Sc", "3f", 0.4045, 0, 0], ["Ru", "3g", 0.7582, 0, 0.5], ["Si", "1a", 0, 0, 0], ["As", "2d", "1/3", "2/3", 0.5]], "relaxed_in": "r²SCAN", "starting_structure": "a guess, made by putting other elements into another crystal's structure, and relaxing or resizing it with learned potentials"}, "values": {"unscreened_plasma_energy_of_free_electrons_eV": 3.73, "least_unscreened_plasma_energy_over_polarisations_eV": 1.07, "polarisation_of_plasmon_and_onset": "along c", "lowest_plasmon_eV": 19.56, "interband_onset_eV": null, "reflectance_percent": {"450 nm": 46, "550 nm": 46, "633 nm": 51, "650 nm": 51}, "permittivity_at_633_nm": {"ε1": 9.6, "ε2": 24}, "dip_in_reflectance": {"wavelength_nm": 460, "reflectance_percent": 46}, "interband_ε2": {"0.5 eV": 8.8, "0.75 eV": 7.5, "1 eV": 6.0, "1.25 eV": 8.5, "1.5 eV": 16, "2 eV": 23, "3 eV": 19, "5 eV": 8.3}, "colour_CIELAB": {"L*": 75, "a*": 2, "b*": 1, "C*": 2}, "sunlight_absorbed_by_an_opaque_piece_percent": 48, "daylight_through_a_10_nm_film_percent": 23, "width_of_hyperbolic_range_eV": 1.01, "absorption_of_a_small_sphere_in_water_um2_per_um3": {"400 to 700 nm": 11, "700 to 1350 nm": 4.7}, "mean_interband_ε2_from_800_to_2500_nm": 8.9}, "ground_state": {"method": "r²SCAN", "program": "dft", "energy_above_hull_meV_per_atom": 0, "magnetic_order": "none"}, "notes_on_the_results": {"notes": ["The free electrons' plasma energy is 3.73 eV (1.1 across c and 6.3 along c). The plasmon is given for light polarised along c, where the crystal conducts best. That polarisation's ε₁ first rises through zero at 1.62 eV, but with an ε₂ of 7.2 that is too damped to count as a plasmon. The lowest zero that is sharp, or has little loss, is the plasmon at 19.56 eV.", "Up to 8 eV, the mean ε₂ of the transitions between bands has local peaks of 25 at 1.9 eV, 20 at 3.3 eV and 9.2 at 6.3 eV. For light polarised along c, the ε₂ of the transitions between bands is already over 1 at 0.3 eV, the lowest energy that is looked at, so no onset is given. A clear window, in which it stays under 1 just above the plasmon, is looked for only where the plasmon lies under 5 eV.", "At 633 nm, by axis, ε is 12 + 29i across c and 5.6 + 13i along c. Depending on the polarisation, it reflects 56% across c and 42% along c, a contrast of 14 points.", "Between 0.5 and 5 eV, a small sphere of it in water absorbs with its most prominent peak at 1.56 eV, where its cross-section for each volume is 8.8 μm² per μm³ and ε is −2.1 + 7.3i for the polarisation that absorbs most. By 5 eV that cross-section has risen further, to 62. The sphere's plasmon needs ε₁ near −3.5 and a small ε₂.", "From 0.3 eV, the lowest energy that is looked at, to 1.31 eV the crystal is hyperbolic: ε₁ is negative for one polarisation and positive for another, and in both larger in size than ε₂. The loss matters least at 0.43 eV, where ε is 24 + 7.5i across c and −189 + 59i along c. Its upper end is set by the negative ε₁, and just beyond it ε is −9.4 + 9.6i along c.", "Its free electrons move almost only along one direction. Such a metal often opens a gap by a Peierls distortion, which needs a larger cell or less symmetry than the relaxation allows."]}, "run_times": {"this_property": ["r²SCAN single point with independent-particle optics (9 atoms, 588 k-points, 134 bands, k·p interpolation between the k-points): 1.7 min on 4 vCPUs (AMD EPYC)."]}}